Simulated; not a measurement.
{"formula": "EuPdPtAl2", "space_group": "P4/nmm", "property": "electric field gradients and quadrupole couplings", "method": {"name": "r²SCAN", "program": "our DFT code", "known_error": "These runs use our DFT code's usual PAW data, as the ground state did."}, "notes": ["The gradients are for atoms at rest. Vzz is the tensor's principal value of largest size. A coupling is the size of eQVzz/h, for the isotope's tabulated quadrupole moment Q (Stone, IAEA, INDC(NDS)-0833, 2021). A site's number counts its element's sites in the structure's order.", "Spin–orbit coupling is left out, which can move the gradients at and beside Eu and Pt. In our tests it moved some heavy elements' by next to nothing, and Bi's in Bi₂Se₃ by over half.", "We haven't compared a gradient at Eu with measurement, so the known error doesn't cover it.", "At Eu, Pd, Al1 and Al2, a coarser mesh of k-points may change the gradient by up to a quarter, or by 0.04 × 10²¹ V/m² where it is small.", "We haven't compared a gradient at Pt with measurement, so the known error doesn't cover it.", "The gradients are those of the magnetic state, whose order, uneven filling of the orbitals or slight distortion can give a site a gradient or an asymmetry that the structure's symmetry forbids. Where it makes a site's atoms differ, the largest is given. An NQR line leaves out the hyperfine field of that order, which would split it.", "The remaining notes are on the crystal's structure and ground state.", "r²SCAN puts Eu's filled 4f levels too high, which narrows the gap of a compound of divalent Eu or closes it, and its volume can be 5% too small.", "r²SCAN can choose the wrong magnetic order in a metal."], "caution": "The crystal's structure or ground state is in some doubt; see the notes after the results.", "values": {"sites": {"Eu": {"Vzz_1e21_V_per_m2": 5.22, "asymmetry": 0.05, "isotope": "151Eu", "quadrupole_coupling_size_MHz": 114, "highest_NQR_line_MHz": 34.2}, "Pd": {"Vzz_1e21_V_per_m2": 7.23, "asymmetry": 0.12, "isotope": "105Pd", "quadrupole_coupling_size_MHz": 115, "highest_NQR_line_MHz": 34.5}, "Pt": {"Vzz_1e21_V_per_m2": 5.19, "asymmetry": 0.74, "Vzz_axis": "at right angles to c"}, "Al1": {"Vzz_1e21_V_per_m2": -0.26, "asymmetry": 0.28, "isotope": "27Al", "quadrupole_coupling_size_MHz": 0.939, "highest_NQR_line_MHz": 0.277}, "Al2": {"Vzz_1e21_V_per_m2": -1.52, "asymmetry": 0.15, "isotope": "27Al", "quadrupole_coupling_size_MHz": 5.39, "highest_NQR_line_MHz": 1.61}}}, "structure": {"origin_choice": 2, "cell": {"a": 4.342, "c": 10.193}, "sites": [["Eu", "2c", 0.25, 0.25, 0.2483], ["Pd", "2a", 0.75, 0.25, 0], ["Pt", "2c", 0.25, 0.25, 0.6314], ["Al", "2b", 0.75, 0.25, 0.5], ["Al", "2c", 0.25, 0.25, 0.8772]], "relaxed_in": "r²SCAN", "starting_structure": "a guess, made by putting other elements into another crystal's structure, and relaxing or resizing it with learned potentials"}, "ground_state": {"method": "r²SCAN", "program": "our DFT code", "energy_above_hull_meV_per_atom": 0, "magnetic_order": "antiferromagnetic"}, "notes_on_the_results": {"notes": ["By Löwdin's projections in our DFT code, Pt's d orbitals hold 9.05 electrons, and dxy + dx²−y² − (dxz + dyz)/2 − dz² is −0.01, with z along the axis of Vzz. These counts move charge from anions to cations, so they compare only between sites with like neighbours, and to about 0.03 electron. A positive imbalance makes Vzz more positive, but uneven p orbitals, which aren't counted, often outweigh it.", "The gradient at Pd and Pt is what is left of large parts that cancel. In our repeats of gradients over 0.3 × 10²¹ V/m² that passed our other checks, our DFT code's and VASP's sizes differed by over a quarter at 3 of 36 sites of Pd.", "The remaining notes are on the crystal's structure and ground state.", "In its magnetic order, a distortion strains the crystal by up to 0.8%, which is averaged out in the structure that is given."]}, "run_times": {"this_property": ["Our DFT code, r²SCAN single point with electric field gradients (20 atoms, 540 k-points, spin-polarised): 2.5 min on 16 vCPUs (Intel Xeon).", "Our DFT code, r²SCAN single point with electric field gradients on a coarser k-mesh as a check (20 atoms, 240 k-points, spin-polarised): 48 s on 16 vCPUs (Intel Xeon).", "Our DFT code, r²SCAN single point (20 atoms, 256 k-points, spin-polarised): 2.0 min on 16 vCPUs (Intel Xeon).", "Together these used 86 vCPU-minutes."]}}